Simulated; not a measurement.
{"formula": "CaV3O8", "space_group": "C2/m", "property": "electronic permittivity and Born charges", "method": {"name": "HSE06 perturbation theory, with the ions held, on the structure from r²SCAN+U (U = 1 eV on V), in its magnetic order", "program": "dft", "known_error": "In our tests of HSE06 on 15 magnetic insulators, beside four in which it gave no value or didn't finish, the electronic permittivity was typically 6% from the measured one, and no crystal's mean error was much over 10%, except in two compounds of Eu, whose values were 20 and 51% too high."}, "notes": ["The indices and the reflectance, at normal incidence, hold well below the gap and above the vibrations, and the polarisability is by Clausius and Mossotti's relation. A single permittivity is a mean over directions, and the single index and the reflectance follow from the mean electronic permittivity. The principal indices are listed lowest first, and the birefringence is their spread.", "Tensors have x along a and y in the plane of a and b, and a Born tensor is that of the atom at its site's listed position, with a row for each direction of the field. An element's sites are numbered in the structure's order.", "The structure's stability wasn't tested in HSE06.", "The remaining notes are on the crystal's structure and ground state.", "r²SCAN+U can choose the wrong magnetic order, or give one to a crystal that really has none.", "A U can give moments to a compound with one d electron that really has none, as it does the metal SrVO₃, and VO₂, whose ions really pair."], "caution": "Some of these results are doubtful; see the notes after them.", "structure": {"cell": {"a": 8.386, "b": 5.614, "c": 6.781, "beta": 90.92}, "sites": [["Ca", "2a", 0, 0, 0], ["V", "2c", 0, 0, 0.5], ["V", "4i", 0.363, 0, 0.726], ["O", "4i", 0.2173, 0, 0.5434], ["O", "4i", 0.2795, 0, 0.9426], ["O", "8j", 0.0237, 0.2402, 0.2903]], "relaxed_in": "r²SCAN+U (U = 1 eV on V)", "starting_structure": "a calculated one from the Open Quantum Materials Database"}, "values": {"electronic_permittivity": 4.25, "refractive_index": 2.06, "principal_refractive_indices": [1.928, 2.116, 2.133], "birefringence": 0.205, "reflectance_below_the_gap": 0.12, "electronic_polarisability_Å3_per_formula_unit": 19.8, "electronic_permittivity_tensor": [[4.53, 0, 0.12], [0, 4.48, 0], [0.12, 0, 3.74]], "born_charges_e": [{"site": "Ca", "mean": 2.69, "tensor": [[2.47, 0, 0.63], [0, 2.45, 0], [-0.61, 0, 3.15]]}, {"site": "V1", "mean": 6.54, "tensor": [[8.51, 0, -1.86], [0, 6.77, 0], [2.0, 0, 4.36]]}, {"site": "V2", "mean": 4.63, "tensor": [[4.89, 0, 1.11], [0, 5.13, 0], [-0.23, 0, 3.86]]}, {"site": "O1", "mean": -2.7, "tensor": [[-5.33, 0, -2.02], [0, -0.99, 0], [-2.02, 0, -1.77]]}, {"site": "O2", "mean": -1.62, "tensor": [[-1.4, 0, 0.52], [0, -0.74, 0], [1.24, 0, -2.7]]}, {"site": "O3", "mean": -2.47, "tensor": [[-1.83, -1.76, 0.5], [-1.48, -4.0, 1.0], [0.15, 0.75, -1.57]]}]}, "ground_state": {"method": "r²SCAN+U", "program": "dft", "energy_above_hull_meV_per_atom": 16, "magnetic_order": "ferromagnetic", "kind_of_order_is_decided_in_this_method": false}, "notes_on_the_results": {"notes": ["Where the gap without exact exchange is narrow or closed, as it is here, HSE06's electronic permittivity can be far off.", "The remaining notes are on the crystal's structure and ground state.", "Learned potentials relaxed some other structures of this formula and put them higher, and DFT didn't calculate them, so one may still be lower.", "The magnetic order is undecided, since the lowest states are too close to rank with confidence.", "The gap depends on the order: in r²SCAN+U and on the same k-points, another state, with opposed spins and no net moment, has a gap that is 0.21 eV wider."]}, "run_times": {"this_property": ["HSE06 single point (12 atoms, 48 k-points, spin-polarised): 2.1 min on 16 vCPUs (Intel Xeon).", "HSE06 DFPT permittivity and Born charges with their ground state (12 atoms, 48 k-points, spin-polarised): 17 min on 16 vCPUs (AMD EPYC).", "Together these used 5.0 vCPU-hours."]}}